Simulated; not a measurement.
{"formula": "MgMoF6", "space_group": "P-31c", "property": "band gap", "method": {"name": "HSE06, without phonons or spin–orbit coupling", "program": "dft", "known_error": "In our one test on a magnet of a 4d or 5d metal HSE06's gap was about 2 eV wider than the measured one, and in 44 magnetic insulators of 3d metals it missed by 0.7 eV on average."}, "notes": ["HSE06's band edges were sought on its k-mesh, at points where the ground state's bands lie at or near their edges, and where its own levels pointed to a narrower gap. So a place that symmetry doesn't fix is usually taken from those bands, and is only rough.", "An atomic sphere holds only a third to three quarters of a 4d or 5d ion's spin.", "Coordinates of k are in the reciprocal axes of the conventional cell.", "The remaining notes are on the crystal's structure and ground state.", "The gap in r²SCAN+U may be too narrow, but a U on Mo or W can also open a gap in a crystal that is really a metal.", "r²SCAN+U can choose the wrong magnetic order, or give one to a crystal that really has none."], "caution": "The crystal's structure or ground state is in some doubt; see the notes after the results.", "values": {"band_gap_eV": 2.35, "gap_type": "indirect, but nearly direct", "valence_top_at": "A", "conduction_bottom_at": "near k = (0.33, 0.33, 0.03)", "least_direct_gap_eV": 2.38, "least_direct_gap_at": "M", "sizes_of_the_largest_moments_within_atomic_spheres_μB": {"Mo": 1.13}}, "structure": {"cell": {"a": 4.968, "c": 9.491}, "sites": [["Mg", "2c", "1/3", "2/3", 0.25], ["Mo", "2b", 0, 0, 0], ["F", "12i", 0.0312, 0.3306, 0.1247]], "relaxed_in": "r²SCAN+U (U = 2.7 eV on Mo)", "starting_structure": "a calculated one from the Alexandria database"}, "ground_state": {"method": "r²SCAN+U", "program": "dft", "energy_above_hull_meV_per_atom": 10, "band_gap_eV": 2.03, "magnetic_order": "antiferromagnetic", "kind_of_order_is_decided_in_this_method": false}, "notes_on_the_results": {"notes": ["The remaining notes are on the crystal's structure and ground state.", "The crystal lies 10 meV per atom above another structure of this formula, one from the Materials Project in space group R-3.", "The magnetic order is undecided, since the lowest states are too close to rank with confidence.", "The gap depends on the order: in r²SCAN+U and on the same k-points, another state, with a net moment of 2.0 μB per formula unit, has a gap that is 0.17 eV narrower."]}, "run_times": {"this_property": ["HSE06 single point with band energies, 2 runs (16 atoms, 48 k-points, bands at 4 k-points, spin-polarised): 46 to 47 s each on 16 vCPUs (AMD EPYC).", "PBEsol+U single point, 2 runs (16 atoms, 18 k-points, spin-polarised): 6 s each on 4 vCPUs (AMD EPYC).", "PBEsol+U search for the lowest filling of the orbitals (16 atoms, 18 k-points, spin-polarised, light settings): 27 s on 4 vCPUs (AMD EPYC).", "Together these used 27 vCPU-minutes."]}}